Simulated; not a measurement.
{"material": "amorphous Be₀.₉Ba₀.₁O₁ on 4H-SiC", "family": "amorphous insulators on GaN and silicon carbide", "design": {"channel": "4H-SiC", "host": "Be", "guest": "Ba", "share": 0.1, "nitrogen": 0}, "what": "one periodic stack of amorphous Be₀.₉Ba₀.₁O₁ and 4H-SiC(0001), with two interfaces", "formula": "Ba7Be59C120H24O78Si120", "method": "Quenched from the melt with the learned potential PET-MAD, and partly relaxed in r²SCAN with the channel's inner planes held. The barriers use this stack's line-up, HSE06 edges for the channel, and dielectric-dependent PBE0 edges for the vibrating glass. The channel is two mirrored halves, whose backs are capped with hydrogen and face each other across a gap.", "check_against_measurements": {"summary": "Barriers for holes were compared with 18 photoemission values from three groups, mostly of simple oxides on GaN. A change of insulator within one group's values was 0.63 eV off, against 1.03 eV for predicting no change, but among the metal oxides alone it was hardly better than predicting no change. Barriers for electrons failed the same check (1.6 eV off, no better than no change), and oxynitrides, the interface's own dipole and the other properties are unchecked.", "properties": {"barrier for holes": {"bar": "missed, with an error in a change of 0.63 eV, where 0.5 was allowed and predicting no change gives 1.03", "least_change_taken_as_resolved": "0.65 eV"}}, "failed": {"barrier for electrons": "an error in a change of 1.63 eV, against a bar of 0.50 and 1.60 for predicting no change"}}, "known_limit": "Against 12 measured cases on GaN and SiC, ten of this method's conduction edges were within about 0.8 eV, as often high as low. MgO's was about 3 eV too low, and that of an oxide of Al and Ti 1.5 eV too high. So a change in the barrier for electrons between insulators was no better than predicting none.", "caveats": ["By our own rule, a cell is partly crystallised if its cations' strongest Bragg peak is over half a perfect crystal's. Glassy ones have 0.15 to 0.4 of it, and some lie between.", "The hybrid's gaps of these glasses can miss those of real films by about 2 eV either way. Silica's is 9.9 eV against a measured 8.9 (Afanas'ev and Stesmans, 2000), and MgO's barriers on GaN are 2.3 eV for holes and 0.1 for electrons, against a measured 1.2 and 2.8 (Supardan and colleagues, 2019)."], "quench_ps": 14.4, "partly_crystallised": false, "strongest_bragg_peak_of_the_cations": 0.164, "barriers_ev": {"electrons": 1.803, "holes": 2.49}, "r2scan_gap_at_one_k_point_ev": 2.953, "largest_force_left_ev_angstrom": 0.148, "structure_from_learned_potential": {"lattice_angstrom": [[9.228, 5.328, 0.0], [-9.228, 5.328, 0.0], [0.0, 0.0, 45.945]], "sites_fractional": [["Si", 0.0051, 0.5016, 0.596], ["Si", 0.1606, 0.8282, 0.5951], ["Si", 0.0072, 0.0042, 0.5958], ["Si", 0.1589, 0.3279, 0.5987], ["Si", 0.3323, 0.6712, 0.5971], ["Si", 0.3446, 0.1706, 0.5981], ["Si", 0.5042, 0.5005, 0.5975], ["Si", 0.661, 0.8319, 0.5972], ["Si", 0.4971, 0.9994, 0.5955], ["Si", 0.6707, 0.3378, 0.5971], ["Si", 0.8347, 0.6774, 0.596], ["Si", 0.8293, 0.1704, 0.5962], ["C", 0.1679, 0.6666, 0.5816], ["C", 0.3301, 0.9986, 0.5831], ["C", 0.174, 0.1719, 0.5837], ["C", 0.3315, 0.4995, 0.5862], ["C", 0.4992, 0.8339, 0.5823], ["C", 0.5047, 0.3369, 0.5826], ["C", 0.6649, 0.6687, 0.5826], ["C", 0.8332, 0.0012, 0.5849], ["C", 0.6636, 0.1682, 0.5825], ["C", 0.8376, 0.5064, 0.5843], ["C", 0.0006, 0.837, 0.5811], ["C", 0.999, 0.3328, 0.5823], ["Si", 0.167, 0.6665, 0.5412], ["Si", 0.3325, 0.0, 0.5418], ["Si", 0.1686, 0.1681, 0.5422], ["Si", 0.3326, 0.4994, 0.5429], ["Si", 0.4998, 0.8331, 0.5415], ["Si", 0.5007, 0.3339, 0.5418], ["Si", 0.6661, 0.6669, 0.5417], ["Si", 0.833, 0.9999, 0.5424], ["Si", 0.6659, 0.1671, 0.5416], ["Si", 0.834, 0.5012, 0.5422], ["Si", 0.0, 0.834, 0.541], ["Si", 0.0002, 0.3332, 0.5416], ["C", 0.1667, 0.5, 0.5281], ["C", 0.3333, 0.8333, 0.5281], ["C", 0.1667, 1.0, 0.5281], ["C", 0.3333, 0.3333, 0.5281], ["C", 0.5, 0.6667, 0.5281], ["C", 0.5, 0.1667, 0.5281], ["C", 0.6667, 0.5, 0.5281], ["C", 0.8333, 0.8333, 0.5281], ["C", 0.6667, 1.0, 0.5281], ["C", 0.8333, 0.3333, 0.5281], ["C", 0.0, 0.6667, 0.5281], ["C", 0.0, 0.1667, 0.5281], ["Si", 0.1667, 0.5, 0.4868], ["Si", 0.3333, 0.8333, 0.4868], ["Si", 0.1667, 1.0, 0.4868], ["Si", 0.3333, 0.3333, 0.4868], ["Si", 0.5, 0.6667, 0.4868], ["Si", 0.5, 0.1667, 0.4868], ["Si", 0.6667, 0.5, 0.4868], ["Si", 0.8333, 0.8333, 0.4868], ["Si", 0.6667, 1.0, 0.4868], ["Si", 0.8333, 0.3333, 0.4868], ["Si", 0.0, 0.6667, 0.4868], ["Si", 0.0, 0.1667, 0.4868], ["C", 0.1667, 0.6667, 0.4731], ["C", 0.3333, 0.0, 0.4731], ["C", 0.1667, 0.1667, 0.4731], ["C", 0.3333, 0.5, 0.4731], ["C", 0.5, 0.8333, 0.4731], ["C", 0.5, 0.3333, 0.4731], ["C", 0.6667, 0.6667, 0.4731], ["C", 0.8333, 0.0, 0.4731], ["C", 0.6667, 0.1667, 0.4731], ["C", 0.8333, 0.5, 0.4731], ["C", 0.0, 0.8333, 0.4731], ["C", 0.0, 0.3333, 0.4731], ["Si", 0.1667, 0.6667, 0.432], ["Si", 0.3333, 0.0, 0.432], ["Si", 0.1667, 0.1667, 0.432], ["Si", 0.3333, 0.5, 0.432], ["Si", 0.5, 0.8333, 0.432], ["Si", 0.5, 0.3333, 0.432], ["Si", 0.6667, 0.6667, 0.432], ["Si", 0.8333, 0.0, 0.432], ["Si", 0.6667, 0.1667, 0.432], ["Si", 0.8333, 0.5, 0.432], ["Si", 0.0, 0.8333, 0.432], ["Si", 0.0, 0.3333, 0.432], ["C", 1.0, 0.5, 0.4185], ["C", 0.1667, 0.8333, 0.4185], ["C", 0.0, 0.0, 0.4185], ["C", 0.1667, 0.3333, 0.4185], ["C", 0.3333, 0.6667, 0.4185], ["C", 0.3333, 0.1667, 0.4185], ["C", 0.5, 0.5, 0.4185], ["C", 0.6667, 0.8333, 0.4185], ["C", 0.5, 1.0, 0.4185], ["C", 0.6667, 0.3333, 0.4185], ["C", 0.8333, 0.6667, 0.4185], ["C", 0.8333, 0.1667, 0.4185], ["Si", 1.0, 0.5, 0.3772], ["Si", 0.1667, 0.8333, 0.3772], ["Si", 0.0, 0.0, 0.3772], ["Si", 0.1667, 0.3333, 0.3772], ["Si", 0.3333, 0.6667, 0.3772], ["Si", 0.3333, 0.1667, 0.3772], ["Si", 0.5, 0.5, 0.3772], ["Si", 0.6667, 0.8333, 0.3772], ["Si", 0.5, 1.0, 0.3772], ["Si", 0.6667, 0.3333, 0.3772], ["Si", 0.8333, 0.6667, 0.3772], ["Si", 0.8333, 0.1667, 0.3772], ["C", 0.1667, 0.6667, 0.3635], ["C", 0.3333, 0.0, 0.3635], ["C", 0.1667, 0.1667, 0.3635], ["C", 0.3333, 0.5, 0.3635], ["C", 0.5, 0.8333, 0.3635], ["C", 0.5, 0.3333, 0.3635], ["C", 0.6667, 0.6667, 0.3635], ["C", 0.8333, 0.0, 0.3635], ["C", 0.6667, 0.1667, 0.3635], ["C", 0.8333, 0.5, 0.3635], ["C", 0.0, 0.8333, 0.3635], ["C", 0.0, 0.3333, 0.3635], ["H", 0.1667, 0.6667, 0.3402], ["H", 0.3333, 0.0, 0.3402], ["H", 0.1667, 0.1667, 0.3402], ["H", 0.3333, 0.5, 0.3402], ["H", 0.5, 0.8333, 0.3402], ["H", 0.5, 0.3333, 0.3402], ["H", 0.6667, 0.6667, 0.3402], ["H", 0.8333, 0.0, 0.3402], ["H", 0.6667, 0.1667, 0.3402], ["H", 0.8333, 0.5, 0.3402], ["H", 0.0, 0.8333, 0.3402], ["H", 0.0, 0.3333, 0.3402], ["Si", 0.0024, 0.4994, 0.0011], ["Si", 0.1637, 0.828, 0.9991], ["Si", 0.9995, 0.0007, 0.0021], ["Si", 0.1674, 0.3337, 0.0005], ["Si", 0.3341, 0.6698, 0.0016], ["Si", 0.3281, 0.1659, 0.9997], ["Si", 0.5037, 0.5053, 0.0002], ["Si", 0.6719, 0.8371, 0.0015], ["Si", 0.5019, 0.0067, 0.9986], ["Si", 0.6632, 0.3356, 0.999], ["Si", 0.8284, 0.6613, 0.9982], ["Si", 0.8362, 0.1689, 0.9999], ["C", 0.1666, 0.6661, 0.015], ["C", 0.3308, 0.9988, 0.0126], ["C", 0.1653, 0.1678, 0.0149], ["C", 0.3345, 0.5012, 0.0131], ["C", 0.5028, 0.8377, 0.0129], ["C", 0.4975, 0.3345, 0.0132], ["C", 0.6686, 0.6688, 0.0144], ["C", 0.834, 0.003, 0.0146], ["C", 0.6696, 0.1714, 0.0128], ["C", 0.8332, 0.499, 0.0128], ["C", 0.997, 0.8303, 0.0124], ["C", 0.0013, 0.3333, 0.0142], ["Si", 0.1666, 0.6668, 0.0553], ["Si", 0.3328, 0.9996, 0.0541], ["Si", 0.1666, 0.1671, 0.0553], ["Si", 0.3335, 0.4998, 0.0548], ["Si", 0.5004, 0.8346, 0.0546], ["Si", 0.4995, 0.3334, 0.0545], ["Si", 0.6674, 0.6669, 0.0551], ["Si", 0.8333, 0.0008, 0.0554], ["Si", 0.6673, 0.1679, 0.0543], ["Si", 0.833, 0.4997, 0.0544], ["Si", 0.9993, 0.8322, 0.0543], ["Si", 0.0, 0.3331, 0.0551], ["C", 0.1667, 0.5, 0.0684], ["C", 0.3333, 0.8333, 0.0684], ["C", 0.1667, 1.0, 0.0684], ["C", 0.3333, 0.3333, 0.0684], ["C", 0.5, 0.6667, 0.0684], ["C", 0.5, 0.1667, 0.0684], ["C", 0.6667, 0.5, 0.0684], ["C", 0.8333, 0.8333, 0.0684], ["C", 0.6667, 1.0, 0.0684], ["C", 0.8333, 0.3333, 0.0684], ["C", 0.0, 0.6667, 0.0684], ["C", 0.0, 0.1667, 0.0684], ["Si", 0.1667, 0.5, 0.1096], ["Si", 0.3333, 0.8333, 0.1096], ["Si", 0.1667, 1.0, 0.1096], ["Si", 0.3333, 0.3333, 0.1096], ["Si", 0.5, 0.6667, 0.1096], ["Si", 0.5, 0.1667, 0.1096], ["Si", 0.6667, 0.5, 0.1096], ["Si", 0.8333, 0.8333, 0.1096], ["Si", 0.6667, 1.0, 0.1096], ["Si", 0.8333, 0.3333, 0.1096], ["Si", 0.0, 0.6667, 0.1096], ["Si", 0.0, 0.1667, 0.1096], ["C", 0.1667, 0.6667, 0.1233], ["C", 0.3333, 0.0, 0.1233], ["C", 0.1667, 0.1667, 0.1233], ["C", 0.3333, 0.5, 0.1233], ["C", 0.5, 0.8333, 0.1233], ["C", 0.5, 0.3333, 0.1233], ["C", 0.6667, 0.6667, 0.1233], ["C", 0.8333, 0.0, 0.1233], ["C", 0.6667, 0.1667, 0.1233], ["C", 0.8333, 0.5, 0.1233], ["C", 0.0, 0.8333, 0.1233], ["C", 0.0, 0.3333, 0.1233], ["Si", 0.1667, 0.6667, 0.1644], ["Si", 0.3333, 0.0, 0.1644], ["Si", 0.1667, 0.1667, 0.1644], ["Si", 0.3333, 0.5, 0.1644], ["Si", 0.5, 0.8333, 0.1644], ["Si", 0.5, 0.3333, 0.1644], ["Si", 0.6667, 0.6667, 0.1644], ["Si", 0.8333, 0.0, 0.1644], ["Si", 0.6667, 0.1667, 0.1644], ["Si", 0.8333, 0.5, 0.1644], ["Si", 0.0, 0.8333, 0.1644], ["Si", 0.0, 0.3333, 0.1644], ["C", 1.0, 0.5, 0.178], ["C", 0.1667, 0.8333, 0.178], ["C", 0.0, 0.0, 0.178], ["C", 0.1667, 0.3333, 0.178], ["C", 0.3333, 0.6667, 0.178], ["C", 0.3333, 0.1667, 0.178], ["C", 0.5, 0.5, 0.178], ["C", 0.6667, 0.8333, 0.178], ["C", 0.5, 1.0, 0.178], ["C", 0.6667, 0.3333, 0.178], ["C", 0.8333, 0.6667, 0.178], ["C", 0.8333, 0.1667, 0.178], ["Si", 1.0, 0.5, 0.2192], ["Si", 0.1667, 0.8333, 0.2192], ["Si", 0.0, 0.0, 0.2192], ["Si", 0.1667, 0.3333, 0.2192], ["Si", 0.3333, 0.6667, 0.2192], ["Si", 0.3333, 0.1667, 0.2192], ["Si", 0.5, 0.5, 0.2192], ["Si", 0.6667, 0.8333, 0.2192], ["Si", 0.5, 1.0, 0.2192], ["Si", 0.6667, 0.3333, 0.2192], ["Si", 0.8333, 0.6667, 0.2192], ["Si", 0.8333, 0.1667, 0.2192], ["C", 0.1667, 0.6667, 0.2329], ["C", 0.3333, 0.0, 0.2329], ["C", 0.1667, 0.1667, 0.2329], ["C", 0.3333, 0.5, 0.2329], ["C", 0.5, 0.8333, 0.2329], ["C", 0.5, 0.3333, 0.2329], ["C", 0.6667, 0.6667, 0.2329], ["C", 0.8333, 0.0, 0.2329], ["C", 0.6667, 0.1667, 0.2329], ["C", 0.8333, 0.5, 0.2329], ["C", 0.0, 0.8333, 0.2329], ["C", 0.0, 0.3333, 0.2329], ["H", 0.1667, 0.6667, 0.2562], ["H", 0.3333, 0.0, 0.2562], ["H", 0.1667, 0.1667, 0.2562], ["H", 0.3333, 0.5, 0.2562], ["H", 0.5, 0.8333, 0.2562], ["H", 0.5, 0.3333, 0.2562], ["H", 0.6667, 0.6667, 0.2562], ["H", 0.8333, 0.0, 0.2562], ["H", 0.6667, 0.1667, 0.2562], ["H", 0.8333, 0.5, 0.2562], ["H", 0.0, 0.8333, 0.2562], ["H", 0.0, 0.3333, 0.2562], ["Ba", 0.0874, 0.2282, 0.7243], ["O", 0.1612, 0.6818, 0.6795], ["O", 0.4066, 0.9531, 0.8059], ["O", 0.9097, 0.263, 0.859], ["O", 0.3278, 0.6957, 0.633], ["Be", 0.9198, 0.5455, 0.8585], ["O", 0.8962, 0.8552, 0.7268], ["O", 0.4581, 0.8562, 0.68], ["O", 0.1668, 0.8621, 0.8776], ["O", 0.4593, 0.206, 0.7242], ["Be", 0.8471, 0.998, 0.9514], ["Be", 0.8851, 0.7818, 0.6952], ["Be", 0.699, 0.5676, 0.6973], ["O", 0.9285, 0.4648, 0.831], ["O", 0.4795, 0.2367, 0.8163], ["O", 0.1185, 0.2956, 0.6347], ["O", 0.7243, 0.3369, 0.7208], ["O", 0.3, 0.1637, 0.9649], ["Be", 0.7562, 0.7542, 0.742], ["O", 0.2368, 0.1377, 0.7638], ["Be", 0.551, 0.2923, 0.7859], ["O", 0.6421, 0.5931, 0.7314], ["O", 0.1371, 0.1676, 0.9212], ["O", 0.0588, 0.5601, 0.8763], ["Be", 0.7318, 0.2457, 0.655], ["O", 0.8701, 0.6143, 0.7032], ["O", 0.5941, 0.1886, 0.7719], ["Be", 0.009, 0.8433, 0.6441], ["O", 0.0344, 0.0052, 0.631], ["O", 0.8016, 0.6325, 0.963], ["Ba", 0.4146, 0.5562, 0.6839], ["Be", 0.8487, 0.2802, 0.828], ["O", 0.0874, 0.6086, 0.7846], ["Be", 0.7156, 0.7318, 0.6482], ["Be", 0.0443, 0.8894, 0.7391], ["O", 0.6388, 0.3388, 0.9631], ["Be", 0.017, 0.6098, 0.6977], ["O", 0.6223, 0.3318, 0.8681], ["Be", 0.5837, 0.6938, 0.9503], ["Be", 0.4827, 0.8447, 0.6459], ["O", 0.0691, 0.8449, 0.7711], ["Be", 0.1661, 0.6573, 0.9541], ["O", 0.0472, 0.3667, 0.9191], ["O", 0.4342, 0.0478, 0.855], ["Be", 0.1164, 0.1513, 0.6502], ["Be", 0.8802, 0.1488, 0.7862], ["Ba", 0.6918, 0.0732, 0.8944], ["Be", 0.2974, 0.8386, 0.6787], ["Be", 0.1725, 0.0019, 0.7834], ["O", 0.8359, 0.6106, 0.871], ["O", 0.0241, 0.4931, 0.9653], ["O", 0.8405, 0.7212, 0.6307], ["Be", 0.6891, 0.4861, 0.8826], ["O", 0.491, 0.9868, 0.631], ["Be", 0.8469, 0.5055, 0.7323], ["O", 0.3276, 0.7547, 0.8555], ["O", 0.1705, 0.3911, 0.854], ["Be", 0.9982, 0.3361, 0.9523], ["O", 0.8269, 0.1998, 0.631], ["Be", 0.2974, 0.0162, 0.8736], ["Be", 0.4286, 0.9077, 0.839], ["O", 0.02, 0.0923, 0.8701], ["Be", 0.3597, 0.6798, 0.9332], ["O", 0.0182, 0.8626, 0.6764], ["Be", 0.7187, 0.8904, 0.7845], ["Be", 0.9966, 0.6746, 0.7742], ["O", 0.9987, 0.0135, 0.9662], ["Be", 0.8649, 0.362, 0.7051], ["Be", 0.1755, 0.3388, 0.9265], ["Be", 0.5449, 0.0188, 0.6933], ["O", 0.9911, 0.4926, 0.7215], ["Be", 0.6485, 0.4958, 0.9474], ["O", 0.3845, 0.1823, 0.6328], ["Ba", 0.2982, 0.3302, 0.8027], ["O", 0.5136, 0.0353, 0.9641], ["Be", 0.4622, 0.7352, 0.8569], ["Be", 0.1971, 0.7365, 0.8725], ["Be", 0.6958, 0.011, 0.8267], ["O", 0.7155, 0.709, 0.6807], ["O", 0.6217, 0.5162, 0.9118], ["Be", 0.6976, 0.5769, 0.7676], ["Be", 0.5714, 0.3937, 0.6485], ["O", 0.3166, 0.4065, 0.9044], ["Be", 0.0983, 0.5177, 0.906], ["O", 0.5826, 0.1608, 0.6745], ["O", 0.6818, 0.1535, 0.8252], ["Be", 0.568, 0.2144, 0.8417], ["O", 0.3453, 0.459, 0.7395], ["Be", 0.5612, 0.0562, 0.7917], ["O", 0.1227, 0.79, 0.6298], ["Be", 0.5745, 0.2836, 0.6987], ["Be", 0.4291, 0.0822, 0.6528], ["Be", 0.5501, 0.1769, 0.9477], ["Be", 0.3608, 0.0648, 0.8197], ["O", 0.2138, 0.6565, 0.9206], ["O", 0.1452, 0.7883, 0.9643], ["O", 0.8829, 0.3164, 0.6752], ["Be", 0.0367, 0.4291, 0.8544], ["O", 0.7256, 0.7542, 0.7753], ["Be", 0.5056, 0.2299, 0.8906], ["Be", 0.9953, 0.4662, 0.7995], ["O", 0.6778, 0.3451, 0.6331], ["Ba", 0.972, 0.7848, 0.9207], ["O", 0.8489, 0.1072, 0.7544], ["O", 0.4591, 0.5965, 0.8687], ["O", 0.6008, 0.9349, 0.7764], ["O", 0.3036, 0.98, 0.6732], ["Ba", 0.3211, 0.7705, 0.7577], ["O", 0.2003, 0.0312, 0.8162], ["O", 0.1843, 0.9711, 0.7217], ["O", 0.956, 0.3018, 0.7995], ["O", 0.8609, 0.1718, 0.9637], ["O", 0.5838, 0.4177, 0.682], ["O", 0.5541, 0.177, 0.9157], ["O", 0.6933, 0.8446, 0.9654], ["Be", 0.274, 0.2404, 0.9016], ["O", 0.3386, 0.1684, 0.8859], ["O", 0.82, 0.0098, 0.8086], ["O", 0.1658, 0.1512, 0.6804], ["Be", 0.17, 0.9961, 0.6866], ["O", 0.5289, 0.5349, 0.9645], ["Be", 0.6863, 0.0345, 0.7489], ["O", 0.0325, 0.4999, 0.6317], ["O", 0.3219, 0.6718, 0.9662], ["Ba", 0.9506, 0.872, 0.8362], ["Be", 0.1537, 0.1471, 0.9547], ["O", 0.1539, 0.3201, 0.9639], ["O", 0.582, 0.8877, 0.8453], ["O", 0.5288, 0.5011, 0.6329], ["Be", 0.9722, 0.3339, 0.6462], ["Be", 0.4905, 0.4734, 0.7457], ["O", 0.4986, 0.6867, 0.9231], ["Be", 0.0347, 0.2323, 0.8603], ["Be", 0.1497, 0.6615, 0.645], ["O", 0.549, 0.4328, 0.7749], ["Be", 0.5917, 0.1927, 0.7378], ["Be", 0.3074, 0.4666, 0.8728], ["O", 0.6319, 0.8119, 0.6334], ["O", 0.8566, 0.9821, 0.9184], ["Be", 0.3059, 0.112, 0.7354], ["Be", 0.9949, 0.0789, 0.9024], ["O", 0.8408, 0.572, 0.7635], ["Be", 0.4967, 0.5619, 0.9027], ["O", 0.5894, 0.0424, 0.7254]]}, "structure_after_r2scan": {"lattice_angstrom": [[9.228, 5.328, 0.0], [-9.228, 5.328, 0.0], [0.0, 0.0, 45.945]], "sites_fractional": [["Si", 0.004, 0.5003, 0.5956], ["Si", 0.1593, 0.827, 0.5952], ["Si", 0.0061, 0.0026, 0.5956], ["Si", 0.1592, 0.3278, 0.5979], ["Si", 0.3313, 0.6688, 0.5967], ["Si", 0.3458, 0.1705, 0.598], ["Si", 0.5027, 0.4976, 0.5968], ["Si", 0.6604, 0.8295, 0.5972], ["Si", 0.4961, 0.9969, 0.5955], ["Si", 0.6711, 0.3358, 0.5965], ["Si", 0.8334, 0.6753, 0.596], ["Si", 0.829, 0.1684, 0.5958], ["C", 0.1671, 0.6657, 0.5815], ["C", 0.3294, 0.9976, 0.5833], ["C", 0.1738, 0.1707, 0.5837], ["C", 0.3313, 0.4984, 0.5856], ["C", 0.4987, 0.8323, 0.5823], ["C", 0.5046, 0.335, 0.5821], ["C", 0.664, 0.6666, 0.5825], ["C", 0.8325, 0.9996, 0.5848], ["C", 0.663, 0.1657, 0.5823], ["C", 0.8371, 0.5053, 0.584], ["C", 0.9996, 0.8355, 0.5811], ["C", 0.9984, 0.3317, 0.582], ["Si", 0.1669, 0.6665, 0.5412], ["Si", 0.3322, 0.9998, 0.542], ["Si", 0.1688, 0.1679, 0.5422], ["Si", 0.3326, 0.4993, 0.5427], ["Si", 0.4997, 0.8328, 0.5416], ["Si", 0.5007, 0.3334, 0.5416], ["Si", 0.666, 0.6666, 0.5417], ["Si", 0.8328, 0.9995, 0.5424], ["Si", 0.6657, 0.1665, 0.5416], ["Si", 0.834, 0.5012, 0.5421], ["Si", 0.9999, 0.8337, 0.541], ["Si", 1.0, 0.333, 0.5415], ["C", 0.1667, 0.5, 0.5281], ["C", 0.3333, 0.8333, 0.5281], ["C", 0.1667, 1.0, 0.5281], ["C", 0.3333, 0.3333, 0.5281], ["C", 0.5, 0.6667, 0.5281], ["C", 0.5, 0.1667, 0.5281], ["C", 0.6667, 0.5, 0.5281], ["C", 0.8333, 0.8333, 0.5281], ["C", 0.6667, 1.0, 0.5281], ["C", 0.8333, 0.3333, 0.5281], ["C", 0.0, 0.6667, 0.5281], ["C", 0.0, 0.1667, 0.5281], ["Si", 0.1667, 0.5, 0.4868], ["Si", 0.3333, 0.8333, 0.4868], ["Si", 0.1667, 1.0, 0.4868], ["Si", 0.3333, 0.3333, 0.4868], ["Si", 0.5, 0.6667, 0.4868], ["Si", 0.5, 0.1667, 0.4868], ["Si", 0.6667, 0.5, 0.4868], ["Si", 0.8333, 0.8333, 0.4868], ["Si", 0.6667, 1.0, 0.4868], ["Si", 0.8333, 0.3333, 0.4868], ["Si", 0.0, 0.6667, 0.4868], ["Si", 0.0, 0.1667, 0.4868], ["C", 0.1667, 0.6667, 0.4731], ["C", 0.3333, 0.0, 0.4731], ["C", 0.1667, 0.1667, 0.4731], ["C", 0.3333, 0.5, 0.4731], ["C", 0.5, 0.8333, 0.4731], ["C", 0.5, 0.3333, 0.4731], ["C", 0.6667, 0.6667, 0.4731], ["C", 0.8333, 0.0, 0.4731], ["C", 0.6667, 0.1667, 0.4731], ["C", 0.8333, 0.5, 0.4731], ["C", 0.0, 0.8333, 0.4731], ["C", 0.0, 0.3333, 0.4731], ["Si", 0.1667, 0.6667, 0.432], ["Si", 0.3333, 0.0, 0.432], ["Si", 0.1667, 0.1667, 0.432], ["Si", 0.3333, 0.5, 0.432], ["Si", 0.5, 0.8333, 0.432], ["Si", 0.5, 0.3333, 0.432], ["Si", 0.6667, 0.6667, 0.432], ["Si", 0.8333, 0.0, 0.432], ["Si", 0.6667, 0.1667, 0.432], ["Si", 0.8333, 0.5, 0.432], ["Si", 0.0, 0.8333, 0.432], ["Si", 0.0, 0.3333, 0.432], ["C", 1.0, 0.5, 0.4185], ["C", 0.1667, 0.8333, 0.4185], ["C", 0.0, 0.0, 0.4185], ["C", 0.1667, 0.3333, 0.4185], ["C", 0.3333, 0.6667, 0.4185], ["C", 0.3333, 0.1667, 0.4185], ["C", 0.5, 0.5, 0.4185], ["C", 0.6667, 0.8333, 0.4185], ["C", 0.5, 1.0, 0.4185], ["C", 0.6667, 0.3333, 0.4185], ["C", 0.8333, 0.6667, 0.4185], ["C", 0.8333, 0.1667, 0.4185], ["Si", 1.0, 0.5, 0.3772], ["Si", 0.1667, 0.8333, 0.3772], ["Si", 0.0, 0.0, 0.3772], ["Si", 0.1667, 0.3333, 0.3772], ["Si", 0.3333, 0.6667, 0.3772], ["Si", 0.3333, 0.1667, 0.3772], ["Si", 0.5, 0.5, 0.3772], ["Si", 0.6667, 0.8333, 0.3772], ["Si", 0.5, 1.0, 0.3772], ["Si", 0.6667, 0.3333, 0.3772], ["Si", 0.8333, 0.6667, 0.3772], ["Si", 0.8333, 0.1667, 0.3772], ["C", 0.1667, 0.6667, 0.3635], ["C", 0.3333, 0.0, 0.3635], ["C", 0.1667, 0.1667, 0.3635], ["C", 0.3333, 0.5, 0.3635], ["C", 0.5, 0.8333, 0.3635], ["C", 0.5, 0.3333, 0.3635], ["C", 0.6667, 0.6667, 0.3635], ["C", 0.8333, 0.0, 0.3635], ["C", 0.6667, 0.1667, 0.3635], ["C", 0.8333, 0.5, 0.3635], ["C", 0.0, 0.8333, 0.3635], ["C", 0.0, 0.3333, 0.3635], ["H", 0.1667, 0.6667, 0.3402], ["H", 0.3333, 0.0, 0.3402], ["H", 0.1667, 0.1667, 0.3402], ["H", 0.3333, 0.5, 0.3402], ["H", 0.5, 0.8333, 0.3402], ["H", 0.5, 0.3333, 0.3402], ["H", 0.6667, 0.6667, 0.3402], ["H", 0.8333, 0.0, 0.3402], ["H", 0.6667, 0.1667, 0.3402], ["H", 0.8333, 0.5, 0.3402], ["H", 0.0, 0.8333, 0.3402], ["H", 0.0, 0.3333, 0.3402], ["Si", 0.0022, 0.4981, 0.0009], ["Si", 0.1635, 0.8267, 0.9989], ["Si", 0.9985, 0.9983, 0.0022], ["Si", 0.1673, 0.3315, 0.0007], ["Si", 0.334, 0.6683, 0.0014], ["Si", 0.3277, 0.1636, 0.9996], ["Si", 0.5031, 0.5035, 0.0002], ["Si", 0.6709, 0.8353, 0.0015], ["Si", 0.5016, 0.0048, 0.9986], ["Si", 0.6629, 0.3337, 0.9992], ["Si", 0.828, 0.6598, 0.9984], ["Si", 0.8353, 0.167, 1.0], ["C", 0.1666, 0.665, 0.0148], ["C", 0.3307, 0.9972, 0.0126], ["C", 0.1649, 0.1657, 0.0149], ["C", 0.3342, 0.5, 0.0131], ["C", 0.5022, 0.8361, 0.0129], ["C", 0.497, 0.3328, 0.0132], ["C", 0.668, 0.6674, 0.0145], ["C", 0.8335, 0.0012, 0.0146], ["C", 0.669, 0.1696, 0.0129], ["C", 0.8333, 0.4976, 0.0128], ["C", 0.997, 0.829, 0.0124], ["C", 0.001, 0.3321, 0.0141], ["Si", 0.1665, 0.6666, 0.0552], ["Si", 0.3326, 0.9991, 0.0541], ["Si", 0.1665, 0.1666, 0.0553], ["Si", 0.3334, 0.4996, 0.0547], ["Si", 0.5003, 0.8342, 0.0545], ["Si", 0.4992, 0.3331, 0.0545], ["Si", 0.6673, 0.6667, 0.055], ["Si", 0.8331, 0.0004, 0.0553], ["Si", 0.6673, 0.1676, 0.0543], ["Si", 0.8331, 0.4994, 0.0544], ["Si", 0.9992, 0.8319, 0.0543], ["Si", 0.9999, 0.3328, 0.055], ["C", 0.1667, 0.5, 0.0684], ["C", 0.3333, 0.8333, 0.0684], ["C", 0.1667, 1.0, 0.0684], ["C", 0.3333, 0.3333, 0.0684], ["C", 0.5, 0.6667, 0.0684], ["C", 0.5, 0.1667, 0.0684], ["C", 0.6667, 0.5, 0.0684], ["C", 0.8333, 0.8333, 0.0684], ["C", 0.6667, 1.0, 0.0684], ["C", 0.8333, 0.3333, 0.0684], ["C", 0.0, 0.6667, 0.0684], ["C", 0.0, 0.1667, 0.0684], ["Si", 0.1667, 0.5, 0.1096], ["Si", 0.3333, 0.8333, 0.1096], ["Si", 0.1667, 1.0, 0.1096], ["Si", 0.3333, 0.3333, 0.1096], ["Si", 0.5, 0.6667, 0.1096], ["Si", 0.5, 0.1667, 0.1096], ["Si", 0.6667, 0.5, 0.1096], ["Si", 0.8333, 0.8333, 0.1096], ["Si", 0.6667, 1.0, 0.1096], ["Si", 0.8333, 0.3333, 0.1096], ["Si", 0.0, 0.6667, 0.1096], ["Si", 0.0, 0.1667, 0.1096], ["C", 0.1667, 0.6667, 0.1233], ["C", 0.3333, 0.0, 0.1233], ["C", 0.1667, 0.1667, 0.1233], ["C", 0.3333, 0.5, 0.1233], ["C", 0.5, 0.8333, 0.1233], ["C", 0.5, 0.3333, 0.1233], ["C", 0.6667, 0.6667, 0.1233], ["C", 0.8333, 0.0, 0.1233], ["C", 0.6667, 0.1667, 0.1233], ["C", 0.8333, 0.5, 0.1233], ["C", 0.0, 0.8333, 0.1233], ["C", 0.0, 0.3333, 0.1233], ["Si", 0.1667, 0.6667, 0.1644], ["Si", 0.3333, 0.0, 0.1644], ["Si", 0.1667, 0.1667, 0.1644], ["Si", 0.3333, 0.5, 0.1644], ["Si", 0.5, 0.8333, 0.1644], ["Si", 0.5, 0.3333, 0.1644], ["Si", 0.6667, 0.6667, 0.1644], ["Si", 0.8333, 0.0, 0.1644], ["Si", 0.6667, 0.1667, 0.1644], ["Si", 0.8333, 0.5, 0.1644], ["Si", 0.0, 0.8333, 0.1644], ["Si", 0.0, 0.3333, 0.1644], ["C", 1.0, 0.5, 0.178], ["C", 0.1667, 0.8333, 0.178], ["C", 0.0, 0.0, 0.178], ["C", 0.1667, 0.3333, 0.178], ["C", 0.3333, 0.6667, 0.178], ["C", 0.3333, 0.1667, 0.178], ["C", 0.5, 0.5, 0.178], ["C", 0.6667, 0.8333, 0.178], ["C", 0.5, 1.0, 0.178], ["C", 0.6667, 0.3333, 0.178], ["C", 0.8333, 0.6667, 0.178], ["C", 0.8333, 0.1667, 0.178], ["Si", 1.0, 0.5, 0.2192], ["Si", 0.1667, 0.8333, 0.2192], ["Si", 0.0, 0.0, 0.2192], ["Si", 0.1667, 0.3333, 0.2192], ["Si", 0.3333, 0.6667, 0.2192], ["Si", 0.3333, 0.1667, 0.2192], ["Si", 0.5, 0.5, 0.2192], ["Si", 0.6667, 0.8333, 0.2192], ["Si", 0.5, 1.0, 0.2192], ["Si", 0.6667, 0.3333, 0.2192], ["Si", 0.8333, 0.6667, 0.2192], ["Si", 0.8333, 0.1667, 0.2192], ["C", 0.1667, 0.6667, 0.2329], ["C", 0.3333, 0.0, 0.2329], ["C", 0.1667, 0.1667, 0.2329], ["C", 0.3333, 0.5, 0.2329], ["C", 0.5, 0.8333, 0.2329], ["C", 0.5, 0.3333, 0.2329], ["C", 0.6667, 0.6667, 0.2329], ["C", 0.8333, 0.0, 0.2329], ["C", 0.6667, 0.1667, 0.2329], ["C", 0.8333, 0.5, 0.2329], ["C", 0.0, 0.8333, 0.2329], ["C", 0.0, 0.3333, 0.2329], ["H", 0.1667, 0.6667, 0.2562], ["H", 0.3333, 0.0, 0.2562], ["H", 0.1667, 0.1667, 0.2562], ["H", 0.3333, 0.5, 0.2562], ["H", 0.5, 0.8333, 0.2562], ["H", 0.5, 0.3333, 0.2562], ["H", 0.6667, 0.6667, 0.2562], ["H", 0.8333, 0.0, 0.2562], ["H", 0.6667, 0.1667, 0.2562], ["H", 0.8333, 0.5, 0.2562], ["H", 0.0, 0.8333, 0.2562], ["H", 0.0, 0.3333, 0.2562], ["Ba", 0.0791, 0.1907, 0.7269], ["O", 0.1554, 0.6787, 0.6794], ["O", 0.4042, 0.9232, 0.8078], ["O", 0.9181, 0.261, 0.8629], ["O", 0.3243, 0.6888, 0.6328], ["Be", 0.9218, 0.5402, 0.8594], ["O", 0.8841, 0.8341, 0.7281], ["O", 0.4494, 0.8502, 0.6796], ["O", 0.171, 0.8528, 0.8827], ["O", 0.4593, 0.1832, 0.7229], ["Be", 0.8472, 0.9969, 0.9514], ["Be", 0.8752, 0.7685, 0.6954], ["Be", 0.6881, 0.5515, 0.6965], ["O", 0.9353, 0.4573, 0.8327], ["O", 0.4779, 0.209, 0.8164], ["O", 0.1229, 0.2987, 0.6341], ["O", 0.7241, 0.327, 0.7208], ["O", 0.2994, 0.1593, 0.9648], ["Be", 0.7451, 0.7294, 0.7434], ["O", 0.2699, 0.1176, 0.7681], ["Be", 0.53, 0.2511, 0.7844], ["O", 0.6328, 0.5699, 0.7321], ["O", 0.1357, 0.1598, 0.9213], ["O", 0.0508, 0.5495, 0.879], ["Be", 0.7308, 0.2435, 0.6542], ["O", 0.8627, 0.6009, 0.7022], ["O", 0.5761, 0.1469, 0.7706], ["Be", 0.0044, 0.8406, 0.6443], ["O", 0.0343, 0.0047, 0.6308], ["O", 0.8009, 0.6301, 0.9631], ["Ba", 0.3821, 0.4995, 0.6775], ["Be", 0.8518, 0.2696, 0.8322], ["O", 0.0818, 0.581, 0.7838], ["Be", 0.7122, 0.7275, 0.6487], ["Be", 0.0366, 0.8756, 0.7393], ["O", 0.6399, 0.3362, 0.9632], ["Be", 0.01, 0.5994, 0.6969], ["O", 0.6183, 0.3257, 0.8679], ["Be", 0.5849, 0.6911, 0.9505], ["Be", 0.474, 0.8355, 0.6458], ["O", 0.0708, 0.8258, 0.7695], ["Be", 0.168, 0.6575, 0.9542], ["O", 0.0481, 0.3594, 0.9201], ["O", 0.4268, 0.0277, 0.8562], ["Be", 0.1121, 0.152, 0.649], ["Be", 0.8636, 0.1295, 0.7877], ["Ba", 0.6883, 0.0676, 0.8944], ["Be", 0.2917, 0.8365, 0.679], ["Be", 0.1843, 0.973, 0.7848], ["O", 0.8333, 0.6055, 0.8697], ["O", 0.0257, 0.4915, 0.965], ["O", 0.8381, 0.7196, 0.6308], ["Be", 0.6881, 0.4806, 0.8821], ["O", 0.4843, 0.9795, 0.6309], ["Be", 0.842, 0.494, 0.7319], ["O", 0.325, 0.7366, 0.8603], ["O", 0.1754, 0.3867, 0.8555], ["Be", 0.9988, 0.3313, 0.9531], ["O", 0.8279, 0.1973, 0.6307], ["Be", 0.2958, 0.0047, 0.8755], ["Be", 0.4225, 0.8849, 0.8416], ["O", 0.0223, 0.0831, 0.8695], ["Be", 0.362, 0.6771, 0.9333], ["O", 0.0087, 0.8623, 0.6767], ["Be", 0.6941, 0.8589, 0.7848], ["Be", 0.997, 0.6549, 0.7736], ["O", 0.9969, 0.0098, 0.9661], ["Be", 0.8656, 0.3526, 0.7053], ["Be", 0.1751, 0.3312, 0.9274], ["Be", 0.5492, 0.0105, 0.6918], ["O", 0.9928, 0.4871, 0.7212], ["Be", 0.6492, 0.4917, 0.948], ["O", 0.3937, 0.188, 0.633], ["Ba", 0.2994, 0.2964, 0.8081], ["O", 0.5143, 0.032, 0.964], ["Be", 0.4619, 0.7212, 0.86], ["Be", 0.2029, 0.7262, 0.8801], ["Be", 0.6825, 0.0005, 0.8289], ["O", 0.7055, 0.6941, 0.6808], ["O", 0.625, 0.5118, 0.9121], ["Be", 0.6883, 0.5459, 0.7677], ["Be", 0.5516, 0.3659, 0.6467], ["O", 0.3179, 0.399, 0.9061], ["Be", 0.0931, 0.5085, 0.908], ["O", 0.5815, 0.1524, 0.6733], ["O", 0.6885, 0.1491, 0.8329], ["Be", 0.5725, 0.2008, 0.8423], ["O", 0.3364, 0.4473, 0.741], ["Be", 0.5195, 0.9939, 0.7842], ["O", 0.1195, 0.7875, 0.6299], ["Be", 0.5717, 0.2698, 0.698], ["Be", 0.4263, 0.0752, 0.6529], ["Be", 0.5518, 0.1748, 0.9481], ["Be", 0.3616, 0.037, 0.822], ["O", 0.2168, 0.6543, 0.9197], ["O", 0.1449, 0.7868, 0.964], ["O", 0.8818, 0.3171, 0.6746], ["Be", 0.041, 0.4251, 0.8572], ["O", 0.7126, 0.7276, 0.7769], ["Be", 0.5047, 0.227, 0.8908], ["Be", 0.9913, 0.4455, 0.8012], ["O", 0.6778, 0.3399, 0.6325], ["Ba", 0.966, 0.7811, 0.921], ["O", 0.8432, 0.0932, 0.7557], ["O", 0.4653, 0.5832, 0.8696], ["O", 0.5789, 0.8938, 0.7706], ["O", 0.2962, 0.9779, 0.6734], ["Ba", 0.2972, 0.6684, 0.7513], ["O", 0.1961, 0.9969, 0.8182], ["O", 0.1676, 0.9875, 0.7217], ["O", 0.946, 0.2793, 0.8024], ["O", 0.8607, 0.1694, 0.9638], ["O", 0.5719, 0.3994, 0.681], ["O", 0.5531, 0.1753, 0.916], ["O", 0.6922, 0.8427, 0.9653], ["Be", 0.2756, 0.233, 0.9029], ["O", 0.3378, 0.1628, 0.8855], ["O", 0.7903, 0.9855, 0.8082], ["O", 0.1685, 0.1595, 0.6788], ["Be", 0.1638, 0.9985, 0.6862], ["O", 0.5281, 0.5318, 0.9645], ["Be", 0.6841, 0.0112, 0.7469], ["O", 0.0306, 0.498, 0.6313], ["O", 0.322, 0.6701, 0.9659], ["Ba", 0.9367, 0.8536, 0.8344], ["Be", 0.1519, 0.1408, 0.955], ["O", 0.1538, 0.3146, 0.9642], ["O", 0.576, 0.872, 0.8476], ["O", 0.5204, 0.4876, 0.632], ["Be", 0.9689, 0.3337, 0.6457], ["Be", 0.4809, 0.4538, 0.7465], ["O", 0.5002, 0.6829, 0.923], ["Be", 0.04, 0.2276, 0.8617], ["Be", 0.1456, 0.6587, 0.6447], ["O", 0.539, 0.4018, 0.7744], ["Be", 0.5944, 0.1735, 0.7365], ["Be", 0.3113, 0.4584, 0.8744], ["O", 0.6298, 0.8064, 0.6333], ["O", 0.856, 0.9797, 0.9182], ["Be", 0.3112, 0.0982, 0.7366], ["Be", 0.9951, 0.0726, 0.9021], ["O", 0.8379, 0.5557, 0.7634], ["Be", 0.5009, 0.5553, 0.9036], ["O", 0.6096, 0.0393, 0.7221]]}, "definitions": "The barrier for holes is the channel's valence edge less the insulator's, and that for electrons is the insulator's conduction edge less the channel's. By our own rule, the glass's valence edge passes over one filled level for every 20 anions, which in oxides usually puts it 0.2 to 0.7 eV under the highest, and with nitrogen can put it further. Its conduction edge passes over up to as many empty levels that are spread over fewer than ten atoms.", "run_times": ["r²SCAN and HSE06 on the channel's crystal (8 atoms): 8 s on 16 vCPUs (Intel Xeon).", "melt, quench and vibrations of the glass with PET-MAD, 6 runs (142 atoms): 3,108 to 4,304 s each on 4 vCPUs (AMD EPYC).", "r²SCAN relaxation of the glass in the DFT code, 6 runs (142 atoms): 207 to 652 s each on 16 vCPUs (Intel Xeon).", "levels of the glass in the DFT code, once with HSE06 and twice with dielectric-dependent PBE0, 6 runs (142 atoms): 235 to 383 s each on 16 vCPUs (Intel Xeon).", "melt and quench of the insulator on the channel with PET-MAD, 10 runs (312 atoms): 708 to 2,829 s each on 16 vCPUs (AMD EPYC, Intel Xeon).", "r²SCAN relaxation of the stack in the DFT code, 10 runs (408 atoms): 236 to 445 s each on 16 vCPUs (Intel Xeon)."]}